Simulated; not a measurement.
{"formula": "Sc3Au2Sn3", "space_group": "P-62m", "property": "plasma frequency and Fermi velocity", "method": {"name": "r²SCAN", "program": "The DFT code and BoltzTraP2 26.3.1", "known_error": "In our tests on 28 metals, its plasma frequencies missed the measured ones by 13% in the median and were mostly too high, most of all in the magnets Fe and FeSn, at 1.7 and 2.6 times the measured."}, "notes": ["BoltzTraP2 interpolated the bands from 120 irreducible k-points. The sums over the Fermi surface are at 300 K, without spin–orbit coupling. The plasma frequency is Drude's, unscreened. All electrons are taken to have one mean free path λ, which isn't calculated. Correlations that make electrons heavier are left out."], "values": {"plasma_frequency_eV": 3.94, "rms_fermi_velocity_1e5_m_per_s": 4.71, "resistivity_times_mean_free_path_1e-16_ohm_m2": 16.5, "lowest_plasma_frequency_eV": 3.43, "highest_plasma_frequency_eV": 4.78, "resistivity_times_mean_free_path_along_best_axis_1e-16_ohm_m2": 12.0, "resistivity_times_mean_free_path_along_worst_axis_1e-16_ohm_m2": 20.2}, "structure": {"cell": {"a": 7.636, "c": 3.378}, "sites": [["Sc", "3f", 0.38, 0, 0], ["Au", "2d", "1/3", "2/3", 0.5], ["Sn", "3g", 0.7455, 0, 0.5]], "relaxed_in": "r²SCAN", "starting_structure": "a calculated one from the Alexandria database"}, "ground_state": {"method": "r²SCAN", "program": "dft", "energy_above_hull_meV_per_atom": 123, "magnetic_order": "none"}, "notes_on_the_results": {"notes": ["The plasma frequency is 3.43 eV in the ab plane and 4.78 along c, with a root mean square of 3.94. On their own k-mesh, these sums have 0.57 states per eV and atom at the Fermi level.", "The resistivity times λ is 20.2 × 10⁻¹⁶ Ω m² in the ab plane and 12.0 along c, with a harmonic mean of 16.5."]}, "run_times": {"this_property": ["r²SCAN single point with band energies, 2 runs (8 atoms, 300 k-points): 20 s (bands at 120 k-points) and 21 s (bands at 56 k-points) on 4 vCPUs (AMD EPYC).", "r²SCAN single point with band energies (8 atoms, 300 k-points, bands at 320 k-points): 16 s on 16 vCPUs (AMD EPYC).", "BoltzTraP2, band interpolation and Boltzmann transport, 2 runs (8 atoms, 6 bands): 5 s (56 irreducible k-points) and 8 s (120 irreducible k-points) on 4 vCPUs (AMD EPYC).", "Together these used 7.9 vCPU-minutes."]}}